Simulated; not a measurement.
{"formula": "ZrTi2Al", "space_group": "Amm2", "property": "Bader charges", "method": {"name": "r²SCAN, with Bader's analysis of the density", "program": "our DFT code", "known_error": "In our tests on over 100 crystals, our DFT code's and VASP's mean charges of an element differed by 0.01 e in the median, and by about 0.3 e at most, in perchlorates, where our DFT code's match a calculation with all the electrons."}, "notes": ["Sites are numbered by element in the order of the structure's list, and are given only where an element's atoms differ by 0.05 e or more.", "A Bader charge is not an oxidation state: in a salt it's usually smaller, and in an alloy it also counts how the atoms share the space.", "Our own script averages the atoms' charges, and gives any maximum of the density on a bond between two like atoms of a non-metal or metalloid to those atoms.", "Electrons between the atoms, as in an electride, count as an atom's unless the density has a maximum there."], "caution": "The crystal's structure or ground state is in some doubt; see the notes after the results.", "values": {"mean_charges_e": {"Zr": 0.29, "Ti": 0.49, "Al": -1.27}, "charges_of_unlike_sites_e": {"Ti1": 0.44, "Ti2": 0.43, "Ti3": 0.55, "Al1": -1.23, "Al2": -1.31}, "mean_basin_volumes_Å3": {"Zr": 19.6, "Ti": 15.3, "Al": 22.7}}, "structure": {"cell": {"a": 4.787, "b": 5.916, "c": 10.292}, "sites": [["Zr", "4d", 0, 0.2491, 0], ["Ti", "2a", 0, 0, 0.2432], ["Ti", "2b", 0.5, 0, 0.5916], ["Ti", "4e", 0.5, 0.2465, 0.826], ["Al", "2a", 0, 0, 0.7492], ["Al", "2b", 0.5, 0, 0.0858]], "relaxed_in": "r²SCAN", "starting_structure": "a calculated one from the Materials Project"}, "ground_state": {"method": "r²SCAN", "program": "our DFT code", "energy_above_hull_meV_per_atom": 49, "magnetic_order": "antiferromagnetic"}, "notes_on_the_results": {"notes": ["The remaining notes are on the crystal's structure and ground state.", "Another structure of this formula, one from OQMD in space group Cmcm, lies 25 meV per atom below the crystal.", "DFT often gives a metal weak moments that the real one lacks, so this one's may not be real.", "In its magnetic order, a distortion shifts atoms by up to 0.01 Å, which is averaged out in the structure that is given."]}, "run_times": {"this_property": ["Our DFT code, r²SCAN single point with Bader charges (16 atoms, 336 k-points, spin-polarised): 5.0 min on 16 vCPUs (AMD EPYC)."]}}